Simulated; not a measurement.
{"formula": "Li3TaO4", "space_group": "P2/c", "property": "electric field gradients and quadrupole couplings", "method": {"name": "r²SCAN", "program": "dft", "known_error": "In our tests on 74 crystals, 83 quadrupole couplings of various elements lay typically 10% from the measured ones, and within 25% four times in five, though small ones can be far off."}, "notes": ["The gradients are for atoms at rest. Vzz is the tensor's principal value of largest size. A coupling is the size of eQVzz/h, for the isotope's tabulated quadrupole moment Q (Stone, IAEA, INDC(NDS)-0833, 2021). A site's number counts its element's sites in the structure's order.", "Spin–orbit coupling is left out, which can move the gradients at and beside Ta. In our tests it moved some heavy elements' by next to nothing, and Bi's in Bi₂Se₃ by over half.", "The remaining notes are on the crystal's structure and ground state.", "A crystal with this formula and space group has been made, but this one began from another, predicted structure, and needn't have the same arrangement of atoms.", "In a wide-gap oxide of Ti, V, Nb, Ta, Mo or W, the gap in r²SCAN is typically 0 to 15% below the measured edge of absorption, by our tests."], "caution": "Some of these results are doubtful; see the notes after them.", "structure": {"cell": {"a": 5.106, "b": 6.03, "c": 5.107, "beta": 108.66}, "sites": [["Li", "2e", 0, 0.082, 0.25], ["Li", "2e", 0, 0.6318, 0.25], ["Li", "2f", 0.5, 0.8753, 0.25], ["Ta", "2f", 0.5, 0.3444, 0.25], ["O", "4g", 0.2569, 0.1366, 0.019], ["O", "4g", 0.276, 0.3921, 0.4997]], "relaxed_in": "r²SCAN", "starting_structure": "a calculated one from the Open Quantum Materials Database"}, "values": {"sites": {"Li1": {"Vzz_1e21_V_per_m2": -0.093, "asymmetry": 0.48, "Vzz_axis": "at 16° to its shortest bond (to O)", "isotope": "7Li", "quadrupole_coupling_size_MHz": 0.09, "highest_NQR_line_MHz": 0.047}, "Li2": {"Vzz_1e21_V_per_m2": 0.053, "asymmetry": 0.43, "Vzz_axis": "at 74° to its shortest bond (to O)", "isotope": "7Li", "quadrupole_coupling_size_MHz": 0.052, "highest_NQR_line_MHz": 0.027}, "Li3": {"Vzz_1e21_V_per_m2": -0.051, "asymmetry": 0.2, "Vzz_axis": "at 61° to its shortest bond (to O)", "isotope": "7Li", "quadrupole_coupling_size_MHz": 0.049, "highest_NQR_line_MHz": 0.025}, "Ta": {"Vzz_1e21_V_per_m2": 4.51, "asymmetry": 0.95, "isotope": "181Ta", "quadrupole_coupling_size_MHz": 345, "highest_NQR_line_MHz": 66.9}, "O1": {"Vzz_1e21_V_per_m2": -1.22, "asymmetry": 0.49, "isotope": "17O", "quadrupole_coupling_size_MHz": 0.757, "highest_NQR_line_MHz": 0.218}, "O2": {"Vzz_1e21_V_per_m2": -0.91, "asymmetry": 0.31, "isotope": "17O", "quadrupole_coupling_size_MHz": 0.565, "highest_NQR_line_MHz": 0.167}}}, "ground_state": {"method": "r²SCAN", "program": "dft", "energy_above_hull_meV_per_atom": 0, "magnetic_order": "none"}, "notes_on_the_results": {"notes": ["Where the asymmetry is near 1, Vzz's sign and axis say little."]}, "run_times": {"this_property": ["r²SCAN single point with electric field gradients (16 atoms, 280 k-points): 5 s on 16 vCPUs (AMD EPYC)."]}}